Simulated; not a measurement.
{"formula": "Ce8MnS17", "space_group": "C2/m", "property": "relaxed structure and formation energy", "method": {"name": "r²SCAN", "program": "dft", "known_error": "On magnetic metals in our tests, it missed measured formation enthalpies by 0.08 eV per atom and volumes by 2% on average. Its competing phases and elements may have used any of our builds. Put on one zero, their energies agreed within 0.13 meV per atom in nine of ten, but about one magnetic run in fifty ended in another state."}, "notes": ["A learned potential took the relaxation's first steps, and DFT finished it. No distortion of lower symmetry was looked for, except any that an order of spins or orbitals brings, so the crystal may be unstable against one.", "The hull is built from a list of measured and predicted phases of these elements, in the same method. Most of those were relaxed by a learned potential and then loosely by DFT, which in a few left the potential's cell as it was.", "In our tests the cohesive energies of 22 transition metals missed by 0.4 eV per atom on average, and a compound carries its elements' errors in proportion.", "The states at the Fermi level are averaged over about 0.1 eV.", "A label such as Ce1 counts that element's sites, in the structure's order.", "The formation energy is relative to fcc Ce, antiferromagnetic δ-Mn (lower in r²SCAN than its usual form) and orthorhombic S₈.", "Our list of phases has no other structure of this formula, so none was compared.", "r²SCAN leaves the 4f electron of trivalent Ce at the Fermi level, which can make an insulator a metal. A partly filled 4f shell has several states in r²SCAN, and a calculation can end in one that is up to 0.1 eV per atom above the lowest.", "Without a U, r²SCAN can turn an insulating sulfide or selenide with moments into a metal, as r²SCAN did GaV₄S₈ in our tests, though most such metals had no gap in HSE06 either.", "r²SCAN can give a metal moments that are too large, or that the real one lacks, and can choose the wrong order.", "The moment on Ce is the spin alone, without the orbital moment, which opposes the spin and is usually larger."], "structure": {"cell": {"a": 13.414, "b": 8.525, "c": 10.531, "beta": 101}, "sites": [["Ce", "4i", 0.2059, 0, 0.4551], ["Ce", "4i", 0.3166, 0, 0.9749], ["Ce", "8j", 0.0595, 0.246, 0.7047], ["Mn", "2a", 0, 0, 0], ["S", "2c", 0, 0, 0.5], ["S", "4i", 0.0552, 0, 0.2239], ["S", "4i", 0.2084, 0, 0.7183], ["S", "4i", 0.3018, 0, 0.2435], ["S", "4i", 0.4799, 0, 0.8286], ["S", "8j", 0.1269, 0.3029, 0.4672], ["S", "8j", 0.1316, 0.1896, 0.9692]], "relaxed_in": "r²SCAN", "before_relaxation": {"source": "a guess, made by putting other elements into another crystal's structure, and relaxing or resizing it with learned potentials", "space_group": "C2/m", "cell": {"a": 13.41, "b": 8.513, "c": 10.525, "beta": 101.31}, "sites": [["Ce", "4i", 0.2061, 0, 0.456], ["Ce", "4i", 0.3198, 0, 0.9768], ["Ce", "8j", 0.0597, 0.2453, 0.7036], ["Mn", "2a", 0, 0, 0], ["S", "2c", 0, 0, 0.5], ["S", "4i", 0.0544, 0, 0.2221], ["S", "4i", 0.2081, 0, 0.7207], ["S", "4i", 0.3027, 0, 0.2431], ["S", "4i", 0.48, 0, 0.8314], ["S", "8j", 0.1272, 0.3026, 0.4676], ["S", "8j", 0.1329, 0.1895, 0.9718]]}}, "values": {"formation_energy_eV_per_atom": -1.971, "energy_above_hull_meV_per_atom": 23, "cohesive_energy_eV_per_atom": 5.25, "band_gap_eV": 0.0, "states_at_fermi_level_per_eV_per_atom": 0.48, "unenhanced_sommerfeld_coefficient_mJ_per_K2_per_mol_of_atoms": 1.14, "density_g_per_cm3": 4.83, "volume_Å3_per_atom": 22.73, "magnetic_order": "ferromagnetic", "kind_of_order_is_decided_in_this_method": true, "net_moment_μB_per_formula_unit": 5.0, "dimensions_of_bonding": 3, "is_polar": false, "nearest_neighbours_Å": {"Mn–S": 2.33, "Ce–S": 2.77}, "neighbours": {"Ce1": "8 S at 2.77 to 2.89 Å", "Ce2": "8 S at 2.77 to 3.10 Å", "Ce3": "8 S at 2.79 to 3.00 Å", "Mn": "6 S (2 at 2.33 and 4 at 2.46 Å) [MnS₆ octahedron, angles 82 to 98°]", "S1": "6 Ce (2 at 2.89 and 4 at 3.00 Å)", "S2 and S7": "1 Mn at 2.33 to 2.46 Å and 3 Ce at 2.77 to 2.95 Å", "S3, S4 and S6": "4 Ce at 2.77 to 2.88 Å", "S5": "4 Ce (2 at 2.84, 1 at 2.91 and 1 at 3.10 Å)"}, "shortest_distances_of_other_pairs_Å": {"Ce–Mn": 3.96}, "lowest_mixture_of_other_formulas": [{"formula": "Ce3S5", "space_group": "Pnma", "share_of_atoms": 0.692, "formation_energy_eV_per_atom": -2.314, "structure_is_by_analogy": true}, {"formula": "CeS3", "space_group": "P2_1/m", "share_of_atoms": 0.192, "formation_energy_eV_per_atom": -1.567, "structure_is_by_analogy": true}, {"formula": "MnS2", "space_group": "P-3m1", "share_of_atoms": 0.115, "formation_energy_eV_per_atom": -0.782, "structure_is_by_analogy": true}], "energy_above_that_mixture_meV_per_atom": 23}, "notes_on_the_results": {"notes": ["Through its 8 S, Ce1 shares faces with 4 Ce, edges with 4 Ce, and corners with 5 Ce and 1 Mn. Through its 8 S, Ce2 shares faces with 2 Ce, edges with 5 Ce and 1 Mn, and corners with 4 Ce and 2 Mn. Through its 8 S, Ce3 shares faces with 5 Ce, edges with 3 Ce and 1 Mn, and corners with 3 Ce. Through its 6 S, Mn shares edges with 6 Ce, and corners with 6 Ce.", "The relaxed crystal is itself among the listed phases, one built by analogy with a form of MnU₈S₁₇."]}, "run_times": {"relaxation_and_ground_state": ["The learned potential PET-OMat, first guess at the structure, which DFT may not use (26 atoms): 10 s on 4 vCPUs (AMD EPYC).", "r²SCAN single point, 24 runs (spin-polarised): from 14 s (26 atoms, 96 k-points, light settings) to 5.3 min (104 atoms, 32 k-points, light settings) on 16 vCPUs, summing to 34 min.", "r²SCAN relaxation, 4 runs (spin-polarised): from 38 s (26 atoms, 72 k-points, 7 steps) to 8.8 min (104 atoms, 18 k-points, 5 steps) on 16 vCPUs, summing to 12 min.", "r²SCAN single point with band energies, 2 runs (26 atoms, 256 k-points, spin-polarised): 46 s (bands at 16 k-points) and 70 s (bands at 149 k-points) on 16 vCPUs (AMD EPYC).", "Together these used 13 vCPU-hours."]}}